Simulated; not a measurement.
{"material": "amorphous Ca₀.₈Al₀.₂O₁.₁ on GaN", "family": "amorphous insulators on GaN and silicon carbide", "design": {"channel": "GaN", "host": "Ca", "guest": "Al", "share": 0.2, "nitrogen": 0}, "what": "one periodic stack of amorphous Ca₀.₈Al₀.₂O₁.₁ and GaN(0001), with two interfaces", "formula": "Al12Ca48Ga120H18N120O75", "method": "Quenched from the melt with the learned potential PET-MAD, and partly relaxed in r²SCAN with the channel's inner planes held. The barriers use this stack's line-up, HSE06 edges for the channel, and dielectric-dependent PBE0 edges for the vibrating glass. The channel is two mirrored halves, whose backs are capped with hydrogen and face each other across a gap.", "check_against_measurements": {"summary": "Barriers for holes were compared with 18 photoemission values from three groups, mostly of simple oxides on GaN. A change of insulator within one group's values was 0.63 eV off, against 1.03 eV for predicting no change, but among the metal oxides alone it was hardly better than predicting no change. Barriers for electrons failed the same check (1.6 eV off, no better than no change), and oxynitrides, the interface's own dipole and the other properties are unchecked.", "properties": {"barrier for holes": {"bar": "missed, with an error in a change of 0.63 eV, where 0.5 was allowed and predicting no change gives 1.03", "least_change_taken_as_resolved": "0.65 eV"}}, "failed": {"barrier for electrons": "an error in a change of 1.63 eV, against a bar of 0.50 and 1.60 for predicting no change"}}, "known_limit": "Against 12 measured cases on GaN and SiC, ten of this method's conduction edges were within about 0.8 eV, as often high as low. MgO's was about 3 eV too low, and that of an oxide of Al and Ti 1.5 eV too high. So a change in the barrier for electrons between insulators was no better than predicting none.", "caveats": ["By our own rule, a cell is partly crystallised if its cations' strongest Bragg peak is over half a perfect crystal's. Glassy ones have 0.15 to 0.4 of it, and some lie between.", "The hybrid's gaps of these glasses can miss those of real films by about 2 eV either way. Silica's is 9.9 eV against a measured 8.9 (Afanas'ev and Stesmans, 2000), and MgO's barriers on GaN are 2.3 eV for holes and 0.1 for electrons, against a measured 1.2 and 2.8 (Supardan and colleagues, 2019)."], "quench_ps": 13.8, "partly_crystallised": false, "strongest_bragg_peak_of_the_cations": 0.195, "barriers_ev": {"electrons": 2.19, "holes": 0.135}, "r2scan_gap_at_one_k_point_ev": 1.321, "largest_force_left_ev_angstrom": 0.896, "structure_from_learned_potential": {"lattice_angstrom": [[9.567, 5.524, 0.0], [-9.567, 5.524, 0.0], [0.0, 0.0, 51.894]], "sites_fractional": [["Ga", 0.9956, 0.4948, 0.5399], ["Ga", 0.1663, 0.8327, 0.5438], ["Ga", 0.0008, 0.9975, 0.5437], ["Ga", 0.1681, 0.3411, 0.5418], ["Ga", 0.3406, 0.6712, 0.5405], ["Ga", 0.3406, 0.1667, 0.5313], ["Ga", 0.4949, 0.4921, 0.542], ["Ga", 0.6737, 0.8305, 0.5382], ["Ga", 0.5077, 0.0014, 0.5412], ["Ga", 0.6682, 0.3319, 0.541], ["Ga", 0.8312, 0.6621, 0.5419], ["Ga", 0.8344, 0.1613, 0.5395], ["N", 0.1683, 0.667, 0.53], ["N", 0.3355, 0.9955, 0.5291], ["N", 0.1713, 0.1703, 0.5305], ["N", 0.3334, 0.5016, 0.5287], ["N", 0.5046, 0.8349, 0.5276], ["N", 0.5041, 0.3348, 0.5264], ["N", 0.6625, 0.6572, 0.5283], ["N", 0.8414, 0.9991, 0.5276], ["N", 0.6695, 0.1654, 0.5279], ["N", 0.8332, 0.4983, 0.5279], ["N", 0.0022, 0.8332, 0.5297], ["N", 0.0015, 0.3307, 0.5277], ["Ga", 0.1668, 0.6667, 0.4915], ["Ga", 0.3333, 0.9957, 0.49], ["Ga", 0.1637, 0.1669, 0.4905], ["Ga", 0.3337, 0.5003, 0.4909], ["Ga", 0.5005, 0.8334, 0.4904], ["Ga", 0.5037, 0.337, 0.4892], ["Ga", 0.6663, 0.6648, 0.4908], ["Ga", 0.8346, 0.0001, 0.4904], ["Ga", 0.6671, 0.1668, 0.4906], ["Ga", 0.8334, 0.5002, 0.4907], ["Ga", 0.0, 0.8331, 0.4918], ["Ga", 0.0001, 0.3333, 0.4904], ["N", 0.0, 0.5, 0.4783], ["N", 0.1667, 0.8333, 0.4783], ["N", 0.0, 0.0, 0.4783], ["N", 0.1667, 0.3333, 0.4783], ["N", 0.3333, 0.6667, 0.4783], ["N", 0.3333, 0.1667, 0.4783], ["N", 0.5, 0.5, 0.4783], ["N", 0.6667, 0.8333, 0.4783], ["N", 0.5, 0.0, 0.4783], ["N", 0.6667, 0.3333, 0.4783], ["N", 0.8333, 0.6667, 0.4783], ["N", 0.8333, 0.1667, 0.4783], ["Ga", 0.0, 0.5, 0.4406], ["Ga", 0.1667, 0.8333, 0.4406], ["Ga", 0.0, 0.0, 0.4406], ["Ga", 0.1667, 0.3333, 0.4406], ["Ga", 0.3333, 0.6667, 0.4406], ["Ga", 0.3333, 0.1667, 0.4406], ["Ga", 0.5, 0.5, 0.4406], ["Ga", 0.6667, 0.8333, 0.4406], ["Ga", 0.5, 0.0, 0.4406], ["Ga", 0.6667, 0.3333, 0.4406], ["Ga", 0.8333, 0.6667, 0.4406], ["Ga", 0.8333, 0.1667, 0.4406], ["N", 0.1667, 0.6667, 0.4282], ["N", 0.3333, 1.0, 0.4282], ["N", 0.1667, 0.1667, 0.4282], ["N", 0.3333, 0.5, 0.4282], ["N", 0.5, 0.8333, 0.4282], ["N", 0.5, 0.3333, 0.4282], ["N", 0.6667, 0.6667, 0.4282], ["N", 0.8333, 1.0, 0.4282], ["N", 0.6667, 0.1667, 0.4282], ["N", 0.8333, 0.5, 0.4282], ["N", 0.0, 0.8333, 0.4282], ["N", 1.0, 0.3333, 0.4282], ["Ga", 0.1667, 0.6667, 0.3905], ["Ga", 0.3333, 1.0, 0.3905], ["Ga", 0.1667, 0.1667, 0.3905], ["Ga", 0.3333, 0.5, 0.3905], ["Ga", 0.5, 0.8333, 0.3905], ["Ga", 0.5, 0.3333, 0.3905], ["Ga", 0.6667, 0.6667, 0.3905], ["Ga", 0.8333, 1.0, 0.3905], ["Ga", 0.6667, 0.1667, 0.3905], ["Ga", 0.8333, 0.5, 0.3905], ["Ga", 0.0, 0.8333, 0.3905], ["Ga", 1.0, 0.3333, 0.3905], ["N", 0.0, 0.5, 0.3782], ["N", 0.1667, 0.8333, 0.3782], ["N", 0.0, 0.0, 0.3782], ["N", 0.1667, 0.3333, 0.3782], ["N", 0.3333, 0.6667, 0.3782], ["N", 0.3333, 0.1667, 0.3782], ["N", 0.5, 0.5, 0.3782], ["N", 0.6667, 0.8333, 0.3782], ["N", 0.5, 0.0, 0.3782], ["N", 0.6667, 0.3333, 0.3782], ["N", 0.8333, 0.6667, 0.3782], ["N", 0.8333, 0.1667, 0.3782], ["Ga", 0.0, 0.5, 0.3405], ["Ga", 0.1667, 0.8333, 0.3405], ["Ga", 0.0, 0.0, 0.3405], ["Ga", 0.1667, 0.3333, 0.3405], ["Ga", 0.3333, 0.6667, 0.3405], ["Ga", 0.3333, 0.1667, 0.3405], ["Ga", 0.5, 0.5, 0.3405], ["Ga", 0.6667, 0.8333, 0.3405], ["Ga", 0.5, 0.0, 0.3405], ["Ga", 0.6667, 0.3333, 0.3405], ["Ga", 0.8333, 0.6667, 0.3405], ["Ga", 0.8333, 0.1667, 0.3405], ["N", 0.1667, 0.6667, 0.3281], ["N", 0.3333, 1.0, 0.3281], ["N", 0.1667, 0.1667, 0.3281], ["N", 0.3333, 0.5, 0.3281], ["N", 0.5, 0.8333, 0.3281], ["N", 0.5, 0.3333, 0.3281], ["N", 0.6667, 0.6667, 0.3281], ["N", 0.8333, 1.0, 0.3281], ["N", 0.6667, 0.1667, 0.3281], ["N", 0.8333, 0.5, 0.3281], ["N", 0.0, 0.8333, 0.3281], ["N", 1.0, 0.3333, 0.3281], ["H", 0.3333, 1.0, 0.3085], ["H", 0.1667, 0.1667, 0.3085], ["H", 0.3333, 0.5, 0.3085], ["H", 0.5, 0.8333, 0.3085], ["H", 0.6667, 0.6667, 0.3085], ["H", 0.6667, 0.1667, 0.3085], ["H", 0.8333, 0.5, 0.3085], ["H", 0.0, 0.8333, 0.3085], ["H", 1.0, 0.3333, 0.3085], ["Ga", 0.0019, 0.4984, 0.0005], ["Ga", 0.1697, 0.8348, 0.9997], ["Ga", 0.0017, 0.002, 0.9986], ["Ga", 0.1661, 0.333, 0.0017], ["Ga", 0.3352, 0.6678, 0.007], ["Ga", 0.3368, 0.1649, 0.0022], ["Ga", 0.4963, 0.4925, 0.997], ["Ga", 0.67, 0.8347, 0.9984], ["Ga", 0.5016, 0.0011, 0.0012], ["Ga", 0.666, 0.3307, 0.9988], ["Ga", 0.832, 0.6617, 0.9974], ["Ga", 0.8367, 0.169, 1.0], ["N", 0.1675, 0.6679, 0.0126], ["N", 0.3338, 0.9979, 0.0136], ["N", 0.1686, 0.167, 0.0125], ["N", 0.3344, 0.4994, 0.0122], ["N", 0.5031, 0.8339, 0.0127], ["N", 0.5007, 0.3335, 0.0125], ["N", 0.6646, 0.6626, 0.0103], ["N", 0.836, 0.0007, 0.0117], ["N", 0.6692, 0.1662, 0.0125], ["N", 0.835, 0.4996, 0.0117], ["N", 0.999, 0.8318, 0.0106], ["N", 0.0019, 0.3333, 0.0135], ["Ga", 0.1648, 0.6668, 0.0508], ["Ga", 0.3332, 0.9996, 0.0507], ["Ga", 0.1663, 0.1656, 0.0502], ["Ga", 0.3342, 0.4982, 0.0507], ["Ga", 0.5028, 0.8355, 0.0508], ["Ga", 0.501, 0.3341, 0.0499], ["Ga", 0.6666, 0.6657, 0.0487], ["Ga", 0.8341, 0.0003, 0.0495], ["Ga", 0.6677, 0.1676, 0.0499], ["Ga", 0.8329, 0.5002, 0.0494], ["Ga", 0.999, 0.8328, 0.0491], ["Ga", 0.9996, 0.333, 0.0506], ["N", 0.0, 0.5, 0.0624], ["N", 0.1667, 0.8333, 0.0624], ["N", 0.0, 0.0, 0.0624], ["N", 0.1667, 0.3333, 0.0624], ["N", 0.3333, 0.6667, 0.0624], ["N", 0.3333, 0.1667, 0.0624], ["N", 0.5, 0.5, 0.0624], ["N", 0.6667, 0.8333, 0.0624], ["N", 0.5, 0.0, 0.0624], ["N", 0.6667, 0.3333, 0.0624], ["N", 0.8333, 0.6667, 0.0624], ["N", 0.8333, 0.1667, 0.0624], ["Ga", 0.0, 0.5, 0.1001], ["Ga", 0.1667, 0.8333, 0.1001], ["Ga", 0.0, 0.0, 0.1001], ["Ga", 0.1667, 0.3333, 0.1001], ["Ga", 0.3333, 0.6667, 0.1001], ["Ga", 0.3333, 0.1667, 0.1001], ["Ga", 0.5, 0.5, 0.1001], ["Ga", 0.6667, 0.8333, 0.1001], ["Ga", 0.5, 0.0, 0.1001], ["Ga", 0.6667, 0.3333, 0.1001], ["Ga", 0.8333, 0.6667, 0.1001], ["Ga", 0.8333, 0.1667, 0.1001], ["N", 0.1667, 0.6667, 0.1124], ["N", 0.3333, 1.0, 0.1124], ["N", 0.1667, 0.1667, 0.1124], ["N", 0.3333, 0.5, 0.1124], ["N", 0.5, 0.8333, 0.1124], ["N", 0.5, 0.3333, 0.1124], ["N", 0.6667, 0.6667, 0.1124], ["N", 0.8333, 1.0, 0.1124], ["N", 0.6667, 0.1667, 0.1124], ["N", 0.8333, 0.5, 0.1124], ["N", 0.0, 0.8333, 0.1124], ["N", 1.0, 0.3333, 0.1124], ["Ga", 0.1667, 0.6667, 0.1501], ["Ga", 0.3333, 1.0, 0.1501], ["Ga", 0.1667, 0.1667, 0.1501], ["Ga", 0.3333, 0.5, 0.1501], ["Ga", 0.5, 0.8333, 0.1501], ["Ga", 0.5, 0.3333, 0.1501], ["Ga", 0.6667, 0.6667, 0.1501], ["Ga", 0.8333, 1.0, 0.1501], ["Ga", 0.6667, 0.1667, 0.1501], ["Ga", 0.8333, 0.5, 0.1501], ["Ga", 0.0, 0.8333, 0.1501], ["Ga", 1.0, 0.3333, 0.1501], ["N", 0.0, 0.5, 0.1625], ["N", 0.1667, 0.8333, 0.1625], ["N", 0.0, 0.0, 0.1625], ["N", 0.1667, 0.3333, 0.1625], ["N", 0.3333, 0.6667, 0.1625], ["N", 0.3333, 0.1667, 0.1625], ["N", 0.5, 0.5, 0.1625], ["N", 0.6667, 0.8333, 0.1625], ["N", 0.5, 0.0, 0.1625], ["N", 0.6667, 0.3333, 0.1625], ["N", 0.8333, 0.6667, 0.1625], ["N", 0.8333, 0.1667, 0.1625], ["Ga", 0.0, 0.5, 0.2002], ["Ga", 0.1667, 0.8333, 0.2002], ["Ga", 0.0, 0.0, 0.2002], ["Ga", 0.1667, 0.3333, 0.2002], ["Ga", 0.3333, 0.6667, 0.2002], ["Ga", 0.3333, 0.1667, 0.2002], ["Ga", 0.5, 0.5, 0.2002], ["Ga", 0.6667, 0.8333, 0.2002], ["Ga", 0.5, 0.0, 0.2002], ["Ga", 0.6667, 0.3333, 0.2002], ["Ga", 0.8333, 0.6667, 0.2002], ["Ga", 0.8333, 0.1667, 0.2002], ["N", 0.1667, 0.6667, 0.2125], ["N", 0.3333, 1.0, 0.2125], ["N", 0.1667, 0.1667, 0.2125], ["N", 0.3333, 0.5, 0.2125], ["N", 0.5, 0.8333, 0.2125], ["N", 0.5, 0.3333, 0.2125], ["N", 0.6667, 0.6667, 0.2125], ["N", 0.8333, 1.0, 0.2125], ["N", 0.6667, 0.1667, 0.2125], ["N", 0.8333, 0.5, 0.2125], ["N", 0.0, 0.8333, 0.2125], ["N", 1.0, 0.3333, 0.2125], ["H", 0.3333, 1.0, 0.2322], ["H", 0.1667, 0.1667, 0.2322], ["H", 0.3333, 0.5, 0.2322], ["H", 0.5, 0.8333, 0.2322], ["H", 0.6667, 0.6667, 0.2322], ["H", 0.6667, 0.1667, 0.2322], ["H", 0.8333, 0.5, 0.2322], ["H", 0.0, 0.8333, 0.2322], ["H", 1.0, 0.3333, 0.2322], ["Ca", 0.55, 0.2676, 0.7247], ["Ca", 0.6947, 0.2011, 0.6007], ["O", 0.6944, 0.3562, 0.9078], ["Ca", 0.8503, 0.257, 0.7039], ["Ca", 0.0406, 0.0205, 0.7191], ["Ca", 0.4978, 0.2893, 0.9346], ["Ca", 0.507, 0.0629, 0.8846], ["Ca", 0.1939, 0.7488, 0.8839], ["O", 0.4594, 0.3034, 0.761], ["Al", 0.3425, 0.9957, 0.9525], ["Al", 0.4932, 0.2051, 0.6369], ["O", 0.7416, 0.2901, 0.8508], ["Ca", 0.4525, 0.7249, 0.7176], ["Al", 0.9882, 0.3181, 0.5885], ["Ca", 0.3112, 0.4652, 0.9276], ["O", 0.4178, 0.7396, 0.6725], ["O", 0.8338, 0.6558, 0.9613], ["O", 0.0264, 0.0145, 0.579], ["O", 0.7424, 0.1856, 0.7418], ["O", 0.0228, 0.3699, 0.9192], ["O", 0.3368, 0.1372, 0.6176], ["Ca", 0.8366, 0.9912, 0.6036], ["Ca", 0.8827, 0.1064, 0.7623], ["Ca", 0.3018, 0.4717, 0.6658], ["Al", 0.3443, 0.2503, 0.6881], ["O", 0.927, 0.9089, 0.6356], ["O", 0.4984, 0.5344, 0.6384], ["O", 0.1032, 0.1999, 0.7493], ["Ca", 0.9309, 0.9783, 0.821], ["O", 0.5092, 0.6265, 0.9107], ["Ca", 0.6133, 0.3802, 0.8695], ["O", 0.155, 0.3432, 0.5791], ["Ca", 0.3624, 0.9462, 0.6105], ["O", 0.0506, 0.68, 0.8514], ["Ca", 0.9261, 0.5958, 0.704], ["O", 0.5876, 0.8551, 0.6179], ["O", 0.0349, 0.0271, 0.9629], ["O", 0.0609, 0.8327, 0.9024], ["Ca", 0.7237, 0.7006, 0.7227], ["O", 0.4076, 0.1854, 0.8674], ["Ca", 0.1721, 0.0395, 0.6512], ["O", 0.9279, 0.6609, 0.6382], ["O", 0.3718, 0.04, 0.9202], ["O", 0.2102, 0.2401, 0.6687], ["O", 0.0869, 0.6763, 0.7844], ["Ca", 0.3425, 0.3967, 0.7373], ["Al", 0.6839, 0.6956, 0.8293], ["O", 0.4104, 0.9824, 0.8147], ["O", 0.6829, 0.9938, 0.701], ["Ca", 0.9261, 0.4788, 0.7631], ["O", 0.4772, 0.0437, 0.7145], ["Al", 0.0109, 0.3357, 0.952], ["O", 0.1111, 0.5828, 0.677], ["Ca", 0.6462, 0.4887, 0.5983], ["O", 0.2372, 0.5975, 0.6304], ["Al", 0.1587, 0.5578, 0.709], ["O", 0.0224, 0.4875, 0.9658], ["O", 0.5497, 0.0848, 0.6328], ["Ca", 0.6738, 0.0282, 0.9438], ["O", 0.651, 0.359, 0.6304], ["O", 0.5336, 0.6833, 0.8151], ["Ca", 0.6379, 0.4949, 0.7757], ["O", 0.2763, 0.4998, 0.7081], ["O", 0.6681, 0.8469, 0.9637], ["Ca", 0.6405, 0.6606, 0.9447], ["Ca", 0.8333, 0.2689, 0.8898], ["O", 0.7471, 0.8372, 0.8521], ["O", 0.5206, 0.9877, 0.5767], ["O", 0.6871, 0.0429, 0.9012], ["Ca", 0.5202, 0.865, 0.8294], ["O", 0.8003, 0.7474, 0.8023], ["O", 0.1569, 0.3191, 0.9648], ["O", 0.371, 0.6957, 0.5768], ["Al", 0.2563, 0.7052, 0.6574], ["Ca", 0.2984, 0.1082, 0.8297], ["O", 0.3214, 0.1431, 0.9659], ["Ca", 0.6111, 0.7559, 0.6527], ["O", 0.1458, 0.9063, 0.7428], ["Ca", 0.1543, 0.6383, 0.5949], ["O", 0.0402, 0.8706, 0.6833], ["Ca", 0.629, 0.4672, 0.6663], ["O", 0.4314, 0.1868, 0.6684], ["Al", 0.1876, 0.1799, 0.9535], ["Al", 0.6082, 0.023, 0.7295], ["Ca", 0.9805, 0.8073, 0.6008], ["Ca", 0.8372, 0.4671, 0.9418], ["Ca", 0.8643, 0.5058, 0.8293], ["O", 0.9879, 0.4648, 0.575], ["Ca", 0.1671, 0.8159, 0.8176], ["Ca", 0.2415, 0.1149, 0.763], ["O", 0.7646, 0.0356, 0.8013], ["O", 0.524, 0.8849, 0.7516], ["Ca", 0.2474, 0.9215, 0.7051], ["O", 0.4464, 0.4371, 0.5757], ["O", 0.8238, 0.6543, 0.5764], ["O", 0.2473, 0.7253, 0.7222], ["O", 0.4881, 0.0011, 0.9662], ["Ca", 0.6397, 0.7999, 0.7762], ["O", 0.1927, 0.848, 0.9643], ["O", 0.2752, 0.87, 0.6518], ["Ca", 0.9004, 0.4485, 0.6464], ["O", 0.7558, 0.6959, 0.6776], ["Ca", 0.666, 0.1776, 0.8085], ["O", 0.7609, 0.3942, 0.7933], ["O", 0.8466, 0.8954, 0.747], ["O", 0.9245, 0.2962, 0.6197], ["O", 0.656, 0.3298, 0.9644], ["Ca", 0.0145, 0.8369, 0.9431], ["Ca", 0.2819, 0.8219, 0.7603], ["O", 0.9989, 0.4563, 0.7238], ["O", 0.8174, 0.5864, 0.7428], ["Ca", 0.2522, 0.2034, 0.586], ["Ca", 0.9291, 0.7853, 0.8668], ["O", 0.2817, 0.1473, 0.7151], ["O", 0.2552, 0.2405, 0.923], ["O", 0.1773, 0.8361, 0.5796], ["O", 0.4648, 0.4732, 0.962], ["O", 0.8501, 0.1639, 0.5749], ["O", 0.8593, 0.1935, 0.9647], ["O", 0.6817, 0.8405, 0.573], ["O", 0.7793, 0.3933, 0.6851], ["O", 0.1253, 0.9876, 0.7987], ["Ca", 0.9648, 0.7979, 0.7702], ["Al", 0.9115, 0.7809, 0.6589], ["Ca", 0.2124, 0.0773, 0.8913], ["Ca", 0.5978, 0.8165, 0.8858], ["O", 0.4188, 0.8412, 0.8698], ["Ca", 0.3721, 0.5357, 0.6052], ["Ca", 0.5158, 0.9921, 0.6721], ["O", 0.7161, 0.5741, 0.846], ["O", 0.5385, 0.6174, 0.7473], ["Al", 0.5389, 0.8427, 0.5861], ["O", 0.6341, 0.3145, 0.5746], ["O", 0.0948, 0.9989, 0.8527], ["O", 0.4803, 0.4104, 0.6998]]}, "structure_after_r2scan": {"lattice_angstrom": [[9.567, 5.524, 0.0], [-9.567, 5.524, 0.0], [0.0, 0.0, 51.894]], "sites_fractional": [["Ga", 0.0005, 0.5013, 0.5405], ["Ga", 0.1668, 0.8339, 0.5436], ["Ga", 0.0017, 0.9973, 0.5435], ["Ga", 0.1667, 0.343, 0.5424], ["Ga", 0.341, 0.6739, 0.5418], ["Ga", 0.3414, 0.1693, 0.5319], ["Ga", 0.4954, 0.4941, 0.5425], ["Ga", 0.6733, 0.8312, 0.5385], ["Ga", 0.5079, 0.0032, 0.5408], ["Ga", 0.671, 0.3333, 0.5421], ["Ga", 0.8335, 0.6647, 0.5431], ["Ga", 0.8356, 0.1643, 0.5404], ["N", 0.1717, 0.6706, 0.5296], ["N", 0.336, 0.9982, 0.5288], ["N", 0.1715, 0.1725, 0.5306], ["N", 0.3335, 0.5036, 0.5293], ["N", 0.5046, 0.8356, 0.5277], ["N", 0.5064, 0.3366, 0.5271], ["N", 0.6645, 0.6586, 0.5287], ["N", 0.8415, 0.0013, 0.528], ["N", 0.671, 0.1676, 0.528], ["N", 0.8353, 0.5008, 0.5285], ["N", 0.0024, 0.8338, 0.5295], ["N", 0.0016, 0.3338, 0.528], ["Ga", 0.1675, 0.6672, 0.4916], ["Ga", 0.3332, 0.9961, 0.4902], ["Ga", 0.1637, 0.1673, 0.4908], ["Ga", 0.3336, 0.501, 0.4914], ["Ga", 0.5003, 0.8331, 0.4906], ["Ga", 0.5043, 0.3373, 0.4898], ["Ga", 0.6668, 0.6648, 0.4913], ["Ga", 0.8347, 0.0006, 0.4908], ["Ga", 0.6676, 0.1673, 0.4909], ["Ga", 0.8336, 0.5007, 0.4913], ["Ga", 0.9997, 0.8327, 0.4919], ["Ga", 1.0, 0.3336, 0.4908], ["N", 0.0, 0.5, 0.4783], ["N", 0.1667, 0.8333, 0.4783], ["N", 0.0, 0.0, 0.4783], ["N", 0.1667, 0.3333, 0.4783], ["N", 0.3333, 0.6667, 0.4783], ["N", 0.3333, 0.1667, 0.4783], ["N", 0.5, 0.5, 0.4783], ["N", 0.6667, 0.8333, 0.4783], ["N", 0.5, 0.0, 0.4783], ["N", 0.6667, 0.3333, 0.4783], ["N", 0.8333, 0.6667, 0.4783], ["N", 0.8333, 0.1667, 0.4783], ["Ga", 0.0, 0.5, 0.4406], ["Ga", 0.1667, 0.8333, 0.4406], ["Ga", 0.0, 0.0, 0.4406], ["Ga", 0.1667, 0.3333, 0.4406], ["Ga", 0.3333, 0.6667, 0.4406], ["Ga", 0.3333, 0.1667, 0.4406], ["Ga", 0.5, 0.5, 0.4406], ["Ga", 0.6667, 0.8333, 0.4406], ["Ga", 0.5, 0.0, 0.4406], ["Ga", 0.6667, 0.3333, 0.4406], ["Ga", 0.8333, 0.6667, 0.4406], ["Ga", 0.8333, 0.1667, 0.4406], ["N", 0.1667, 0.6667, 0.4282], ["N", 0.3333, 1.0, 0.4282], ["N", 0.1667, 0.1667, 0.4282], ["N", 0.3333, 0.5, 0.4282], ["N", 0.5, 0.8333, 0.4282], ["N", 0.5, 0.3333, 0.4282], ["N", 0.6667, 0.6667, 0.4282], ["N", 0.8333, 1.0, 0.4282], ["N", 0.6667, 0.1667, 0.4282], ["N", 0.8333, 0.5, 0.4282], ["N", 0.0, 0.8333, 0.4282], ["N", 1.0, 0.3333, 0.4282], ["Ga", 0.1667, 0.6667, 0.3905], ["Ga", 0.3333, 1.0, 0.3905], ["Ga", 0.1667, 0.1667, 0.3905], ["Ga", 0.3333, 0.5, 0.3905], ["Ga", 0.5, 0.8333, 0.3905], ["Ga", 0.5, 0.3333, 0.3905], ["Ga", 0.6667, 0.6667, 0.3905], ["Ga", 0.8333, 1.0, 0.3905], ["Ga", 0.6667, 0.1667, 0.3905], ["Ga", 0.8333, 0.5, 0.3905], ["Ga", 0.0, 0.8333, 0.3905], ["Ga", 1.0, 0.3333, 0.3905], ["N", 0.0, 0.5, 0.3782], ["N", 0.1667, 0.8333, 0.3782], ["N", 0.0, 0.0, 0.3782], ["N", 0.1667, 0.3333, 0.3782], ["N", 0.3333, 0.6667, 0.3782], ["N", 0.3333, 0.1667, 0.3782], ["N", 0.5, 0.5, 0.3782], ["N", 0.6667, 0.8333, 0.3782], ["N", 0.5, 0.0, 0.3782], ["N", 0.6667, 0.3333, 0.3782], ["N", 0.8333, 0.6667, 0.3782], ["N", 0.8333, 0.1667, 0.3782], ["Ga", 0.0, 0.5, 0.3405], ["Ga", 0.1667, 0.8333, 0.3405], ["Ga", 0.0, 0.0, 0.3405], ["Ga", 0.1667, 0.3333, 0.3405], ["Ga", 0.3333, 0.6667, 0.3405], ["Ga", 0.3333, 0.1667, 0.3405], ["Ga", 0.5, 0.5, 0.3405], ["Ga", 0.6667, 0.8333, 0.3405], ["Ga", 0.5, 0.0, 0.3405], ["Ga", 0.6667, 0.3333, 0.3405], ["Ga", 0.8333, 0.6667, 0.3405], ["Ga", 0.8333, 0.1667, 0.3405], ["N", 0.1667, 0.6667, 0.3281], ["N", 0.3333, 1.0, 0.3281], ["N", 0.1667, 0.1667, 0.3281], ["N", 0.3333, 0.5, 0.3281], ["N", 0.5, 0.8333, 0.3281], ["N", 0.5, 0.3333, 0.3281], ["N", 0.6667, 0.6667, 0.3281], ["N", 0.8333, 1.0, 0.3281], ["N", 0.6667, 0.1667, 0.3281], ["N", 0.8333, 0.5, 0.3281], ["N", 0.0, 0.8333, 0.3281], ["N", 1.0, 0.3333, 0.3281], ["H", 0.3333, 1.0, 0.3085], ["H", 0.1667, 0.1667, 0.3085], ["H", 0.3333, 0.5, 0.3085], ["H", 0.5, 0.8333, 0.3085], ["H", 0.6667, 0.6667, 0.3085], ["H", 0.6667, 0.1667, 0.3085], ["H", 0.8333, 0.5, 0.3085], ["H", 0.0, 0.8333, 0.3085], ["H", 1.0, 0.3333, 0.3085], ["Ga", 0.9989, 0.4985, 0.0008], ["Ga", 0.1674, 0.8349, 0.9997], ["Ga", 0.9995, 0.0023, 0.9989], ["Ga", 0.1638, 0.3338, 0.0014], ["Ga", 0.3337, 0.6686, 0.0065], ["Ga", 0.3341, 0.1652, 0.002], ["Ga", 0.4946, 0.4925, 0.9968], ["Ga", 0.667, 0.8338, 0.9983], ["Ga", 0.4986, 0.0013, 0.001], ["Ga", 0.6644, 0.3302, 0.9988], ["Ga", 0.8279, 0.6621, 0.9979], ["Ga", 0.8341, 0.1681, 0.9999], ["N", 0.1658, 0.6681, 0.0127], ["N", 0.3314, 0.9984, 0.0136], ["N", 0.1667, 0.1681, 0.0126], ["N", 0.3325, 0.4998, 0.012], ["N", 0.5012, 0.8347, 0.0127], ["N", 0.4988, 0.3332, 0.0124], ["N", 0.6612, 0.6625, 0.0107], ["N", 0.8336, 0.0, 0.0118], ["N", 0.6671, 0.1654, 0.0126], ["N", 0.8324, 0.4999, 0.012], ["N", 0.9972, 0.8322, 0.0109], ["N", 0.9996, 0.333, 0.0135], ["Ga", 0.1648, 0.667, 0.0507], ["Ga", 0.3331, 0.9997, 0.0506], ["Ga", 0.1662, 0.1661, 0.0501], ["Ga", 0.3341, 0.4983, 0.0504], ["Ga", 0.5026, 0.8356, 0.0506], ["Ga", 0.5007, 0.3341, 0.0497], ["Ga", 0.666, 0.6658, 0.0487], ["Ga", 0.8336, 0.0002, 0.0494], ["Ga", 0.6674, 0.1674, 0.0498], ["Ga", 0.8324, 0.5002, 0.0494], ["Ga", 0.9987, 0.8329, 0.049], ["Ga", 0.9993, 0.3328, 0.0505], ["N", 0.0, 0.5, 0.0624], ["N", 0.1667, 0.8333, 0.0624], ["N", 0.0, 0.0, 0.0624], ["N", 0.1667, 0.3333, 0.0624], ["N", 0.3333, 0.6667, 0.0624], ["N", 0.3333, 0.1667, 0.0624], ["N", 0.5, 0.5, 0.0624], ["N", 0.6667, 0.8333, 0.0624], ["N", 0.5, 0.0, 0.0624], ["N", 0.6667, 0.3333, 0.0624], ["N", 0.8333, 0.6667, 0.0624], ["N", 0.8333, 0.1667, 0.0624], ["Ga", 0.0, 0.5, 0.1001], ["Ga", 0.1667, 0.8333, 0.1001], ["Ga", 0.0, 0.0, 0.1001], ["Ga", 0.1667, 0.3333, 0.1001], ["Ga", 0.3333, 0.6667, 0.1001], ["Ga", 0.3333, 0.1667, 0.1001], ["Ga", 0.5, 0.5, 0.1001], ["Ga", 0.6667, 0.8333, 0.1001], ["Ga", 0.5, 0.0, 0.1001], ["Ga", 0.6667, 0.3333, 0.1001], ["Ga", 0.8333, 0.6667, 0.1001], ["Ga", 0.8333, 0.1667, 0.1001], ["N", 0.1667, 0.6667, 0.1124], ["N", 0.3333, 1.0, 0.1124], ["N", 0.1667, 0.1667, 0.1124], ["N", 0.3333, 0.5, 0.1124], ["N", 0.5, 0.8333, 0.1124], ["N", 0.5, 0.3333, 0.1124], ["N", 0.6667, 0.6667, 0.1124], ["N", 0.8333, 1.0, 0.1124], ["N", 0.6667, 0.1667, 0.1124], ["N", 0.8333, 0.5, 0.1124], ["N", 0.0, 0.8333, 0.1124], ["N", 1.0, 0.3333, 0.1124], ["Ga", 0.1667, 0.6667, 0.1501], ["Ga", 0.3333, 1.0, 0.1501], ["Ga", 0.1667, 0.1667, 0.1501], ["Ga", 0.3333, 0.5, 0.1501], ["Ga", 0.5, 0.8333, 0.1501], ["Ga", 0.5, 0.3333, 0.1501], ["Ga", 0.6667, 0.6667, 0.1501], ["Ga", 0.8333, 1.0, 0.1501], ["Ga", 0.6667, 0.1667, 0.1501], ["Ga", 0.8333, 0.5, 0.1501], ["Ga", 0.0, 0.8333, 0.1501], ["Ga", 1.0, 0.3333, 0.1501], ["N", 0.0, 0.5, 0.1625], ["N", 0.1667, 0.8333, 0.1625], ["N", 0.0, 0.0, 0.1625], ["N", 0.1667, 0.3333, 0.1625], ["N", 0.3333, 0.6667, 0.1625], ["N", 0.3333, 0.1667, 0.1625], ["N", 0.5, 0.5, 0.1625], ["N", 0.6667, 0.8333, 0.1625], ["N", 0.5, 0.0, 0.1625], ["N", 0.6667, 0.3333, 0.1625], ["N", 0.8333, 0.6667, 0.1625], ["N", 0.8333, 0.1667, 0.1625], ["Ga", 0.0, 0.5, 0.2002], ["Ga", 0.1667, 0.8333, 0.2002], ["Ga", 0.0, 0.0, 0.2002], ["Ga", 0.1667, 0.3333, 0.2002], ["Ga", 0.3333, 0.6667, 0.2002], ["Ga", 0.3333, 0.1667, 0.2002], ["Ga", 0.5, 0.5, 0.2002], ["Ga", 0.6667, 0.8333, 0.2002], ["Ga", 0.5, 0.0, 0.2002], ["Ga", 0.6667, 0.3333, 0.2002], ["Ga", 0.8333, 0.6667, 0.2002], ["Ga", 0.8333, 0.1667, 0.2002], ["N", 0.1667, 0.6667, 0.2125], ["N", 0.3333, 1.0, 0.2125], ["N", 0.1667, 0.1667, 0.2125], ["N", 0.3333, 0.5, 0.2125], ["N", 0.5, 0.8333, 0.2125], ["N", 0.5, 0.3333, 0.2125], ["N", 0.6667, 0.6667, 0.2125], ["N", 0.8333, 1.0, 0.2125], ["N", 0.6667, 0.1667, 0.2125], ["N", 0.8333, 0.5, 0.2125], ["N", 0.0, 0.8333, 0.2125], ["N", 1.0, 0.3333, 0.2125], ["H", 0.3333, 1.0, 0.2322], ["H", 0.1667, 0.1667, 0.2322], ["H", 0.3333, 0.5, 0.2322], ["H", 0.5, 0.8333, 0.2322], ["H", 0.6667, 0.6667, 0.2322], ["H", 0.6667, 0.1667, 0.2322], ["H", 0.8333, 0.5, 0.2322], ["H", 0.0, 0.8333, 0.2322], ["H", 1.0, 0.3333, 0.2322], ["Ca", 0.577, 0.3294, 0.7258], ["Ca", 0.6897, 0.1909, 0.6037], ["O", 0.6811, 0.3829, 0.9098], ["Ca", 0.8669, 0.2808, 0.7125], ["Ca", 0.022, 0.0375, 0.7189], ["Ca", 0.4916, 0.2927, 0.9362], ["Ca", 0.498, 0.0742, 0.8819], ["Ca", 0.1748, 0.7375, 0.8842], ["O", 0.449, 0.3333, 0.7613], ["Al", 0.3351, 0.9952, 0.952], ["Al", 0.4798, 0.2116, 0.6397], ["O", 0.6988, 0.2794, 0.8579], ["Ca", 0.4555, 0.7716, 0.7204], ["Al", 0.9872, 0.333, 0.5894], ["Ca", 0.2896, 0.4581, 0.9257], ["O", 0.4123, 0.806, 0.6742], ["O", 0.8224, 0.6572, 0.9621], ["O", 0.0269, 0.0109, 0.5787], ["O", 0.7451, 0.2158, 0.7515], ["O", 0.0157, 0.3739, 0.9197], ["O", 0.3341, 0.154, 0.6183], ["Ca", 0.8412, 0.9918, 0.6028], ["Ca", 0.8878, 0.118, 0.7671], ["Ca", 0.2954, 0.484, 0.667], ["Al", 0.336, 0.2586, 0.6883], ["O", 0.9353, 0.9229, 0.6357], ["O", 0.4938, 0.563, 0.6395], ["O", 0.0809, 0.2276, 0.7455], ["Ca", 0.9071, 0.9823, 0.8251], ["O", 0.4854, 0.6315, 0.9108], ["Ca", 0.5785, 0.384, 0.8717], ["O", 0.1503, 0.344, 0.5798], ["Ca", 0.3622, 0.9691, 0.6084], ["O", 0.0175, 0.6472, 0.8542], ["Ca", 0.9166, 0.6089, 0.704], ["O", 0.6121, 0.8996, 0.6171], ["O", 0.0287, 0.0274, 0.9634], ["O", 0.0429, 0.8175, 0.904], ["Ca", 0.7122, 0.7202, 0.7243], ["O", 0.3797, 0.1837, 0.8666], ["Ca", 0.1649, 0.0438, 0.6518], ["O", 0.8688, 0.6484, 0.647], ["O", 0.362, 0.0417, 0.9199], ["O", 0.2116, 0.2567, 0.6671], ["O", 0.0579, 0.6948, 0.7859], ["Ca", 0.3377, 0.426, 0.7354], ["Al", 0.6671, 0.7012, 0.8316], ["O", 0.3555, 0.9633, 0.8104], ["O", 0.6892, 0.0358, 0.7087], ["Ca", 0.9079, 0.4963, 0.7648], ["O", 0.4851, 0.0935, 0.7203], ["Al", 0.0027, 0.3358, 0.9523], ["O", 0.1086, 0.6163, 0.6791], ["Ca", 0.6486, 0.4898, 0.5987], ["O", 0.2501, 0.6066, 0.6343], ["Al", 0.1642, 0.5991, 0.711], ["O", 0.0144, 0.487, 0.9662], ["O", 0.5373, 0.0923, 0.6358], ["Ca", 0.6645, 0.0252, 0.9437], ["O", 0.6337, 0.3682, 0.6341], ["O", 0.5191, 0.6971, 0.8184], ["Ca", 0.6256, 0.5126, 0.7787], ["O", 0.2847, 0.5444, 0.7077], ["O", 0.6584, 0.8425, 0.9638], ["Ca", 0.6268, 0.6586, 0.9429], ["Ca", 0.8134, 0.2766, 0.8923], ["O", 0.7417, 0.8334, 0.8562], ["O", 0.52, 0.9927, 0.576], ["O", 0.6698, 0.0469, 0.9017], ["Ca", 0.4816, 0.8708, 0.8276], ["O", 0.7841, 0.7606, 0.8045], ["O", 0.1507, 0.3198, 0.9647], ["O", 0.3738, 0.701, 0.5784], ["Al", 0.2478, 0.7281, 0.6574], ["Ca", 0.2736, 0.1056, 0.8283], ["O", 0.3141, 0.1427, 0.966], ["Ca", 0.5838, 0.7849, 0.6529], ["O", 0.1389, 0.9352, 0.7465], ["Ca", 0.1644, 0.6568, 0.5999], ["O", 0.0285, 0.8846, 0.6857], ["Ca", 0.631, 0.5148, 0.6646], ["O", 0.4009, 0.1639, 0.6707], ["Al", 0.1799, 0.1791, 0.9533], ["Al", 0.6078, 0.0637, 0.7361], ["Ca", 0.9895, 0.8108, 0.604], ["Ca", 0.8325, 0.4769, 0.9422], ["Ca", 0.8236, 0.4731, 0.833], ["O", 0.0101, 0.4882, 0.5754], ["Ca", 0.1186, 0.8044, 0.8224], ["Ca", 0.2275, 0.1506, 0.7625], ["O", 0.7433, 0.038, 0.8038], ["O", 0.5207, 0.9267, 0.7582], ["Ca", 0.2507, 0.9575, 0.7104], ["O", 0.4482, 0.4387, 0.5761], ["O", 0.8315, 0.6618, 0.5779], ["O", 0.2522, 0.7624, 0.726], ["O", 0.4794, 0.9988, 0.9661], ["Ca", 0.6295, 0.8182, 0.7787], ["O", 0.1862, 0.8479, 0.9644], ["O", 0.2162, 0.8449, 0.6395], ["Ca", 0.873, 0.4471, 0.65], ["O", 0.7334, 0.7449, 0.6794], ["Ca", 0.6365, 0.1653, 0.7945], ["O", 0.7361, 0.3969, 0.7946], ["O", 0.8358, 0.9103, 0.7492], ["O", 0.9204, 0.3217, 0.62], ["O", 0.6554, 0.3258, 0.9646], ["Ca", 0.0046, 0.8356, 0.9439], ["Ca", 0.2678, 0.8478, 0.7662], ["O", 0.0059, 0.4957, 0.7266], ["O", 0.7774, 0.5727, 0.7414], ["Ca", 0.2428, 0.2038, 0.5863], ["Ca", 0.901, 0.7599, 0.8692], ["O", 0.2592, 0.169, 0.716], ["O", 0.24, 0.234, 0.9225], ["O", 0.1792, 0.8415, 0.5789], ["O", 0.4614, 0.4698, 0.9619], ["O", 0.8531, 0.1743, 0.5758], ["O", 0.8535, 0.19, 0.9646], ["O", 0.6784, 0.8387, 0.5731], ["O", 0.7687, 0.3883, 0.6898], ["O", 0.0932, 0.0359, 0.7986], ["Ca", 0.9577, 0.8306, 0.773], ["Al", 0.8927, 0.8033, 0.6621], ["Ca", 0.1962, 0.0621, 0.8914], ["Ca", 0.5768, 0.8208, 0.8848], ["O", 0.3983, 0.8491, 0.8681], ["Ca", 0.3622, 0.5296, 0.6058], ["Ca", 0.5415, 0.0527, 0.6787], ["O", 0.6878, 0.5664, 0.8458], ["O", 0.5261, 0.6477, 0.7478], ["Al", 0.5424, 0.852, 0.5867], ["O", 0.6489, 0.319, 0.5761], ["O", 0.0811, 0.9566, 0.852], ["O", 0.4737, 0.4231, 0.6977]]}, "definitions": "The barrier for holes is the channel's valence edge less the insulator's, and that for electrons is the insulator's conduction edge less the channel's. By our own rule, the glass's valence edge passes over one filled level for every 20 anions, which in oxides usually puts it 0.2 to 0.7 eV under the highest, and with nitrogen can put it further. Its conduction edge passes over up to as many empty levels that are spread over fewer than ten atoms.", "run_times": ["r²SCAN and HSE06 on the channel's crystal (4 atoms): 11 s on 16 vCPUs (Intel Xeon).", "melt, quench and vibrations of the glass with PET-MAD, 6 runs (105 atoms): 868 to 1,106 s each on 4 vCPUs (Intel Xeon).", "r²SCAN relaxation of the glass in the DFT code, 6 runs (105 atoms): 165 to 1,285 s each on 16 vCPUs (AMD EPYC, Intel Xeon).", "levels of the glass in the DFT code, once with HSE06 and twice with dielectric-dependent PBE0, 6 runs (105 atoms): 222 to 807 s each on 16 vCPUs (AMD EPYC, Intel Xeon).", "melt and quench of the insulator on the channel with PET-MAD, 10 runs (303 atoms): 1,253 to 3,545 s each on 16 vCPUs (AMD EPYC).", "r²SCAN relaxation of the stack in the DFT code, 10 runs (393 atoms): 460 to 1,473 s each on 16 vCPUs (AMD EPYC, Intel Xeon)."]}